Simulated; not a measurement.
{"subject": "A step of wet etching: the Y–O bond of YCl₂(H₂O)–OY(OH)₂(H₂O), attacked in water by F⁻, with 3 further water molecules", "context": "The cluster is a free molecule that stands for one site of Y₂O₃, with no lattice to hold it. A metal starts with at most four neighbours here, fewer than it has in many solids, and so may react far more easily than its film. Its levels include its uptake of water, which is taken to be fast, so they aren't like for like with a nonmetal's. It can take up only the case's own few waters, which it shares with any second metal, so it may still have too few. The etchant is met in ammonium fluoride and buffered HF. Clusters and etchants are crossed systematically, so this needn't be a workable etch, and one step's rate isn't a film's etch rate.", "cluster_smiles": "[OH][Y]([OH])(<-[OH2])[O:2][Y:1](<-[OH2])([Cl])[Cl]", "etchant_smiles": "[F-:3]", "numbered_atoms": "1 is the centre, 2 leaves it, and 3 or an atom like it attacks. Protons on N, O, S and halogens are free to move, so the names are of the starting forms.", "total_charge": -1, "method": {"search": "A learned potential (OrbMol-v2), with a correction for the solvent that we fitted to DFT, searched at random for the complexes, intermediates and saddles, with protons passing directly or by way of the other molecules. It kept only paths on which the named etchant breaks the named bond, though a water may bind the centre too, and which leave the cluster's other bonds whole. So an attack by another of the molecules, on another bond or on a capping group may be faster. It also left out structures with a further bridge to a metal, which can be much lower. Most of that search ran on a quicker network that we taught to copy the potential, which then refined the lowest. A second search tried more of the waters on each metal, and other ways of sharing them and their protons, at the minima and saddles of the likelier paths, and a third did so again at those that then seemed to decide the barrier. DFT converged those that seemed clearly lower, and ωB97M-V chose among them. B3LYP-D4 binds each of a metal's ligands about 10 kJ/mol more weakly than ωB97M-V. That, and its liking for H₃O⁺, were then allowed for in choosing those forms, the paths and the side wells. All structures are closed shells, so no path by way of radicals, or of the solid's own electrons and holes, was searched.", "structures_and_vibrations": "B3LYP-D4 in PySCF, in a C-PCM continuum of water with SMD's radii (but at least 2 Å for metals), then converged the lowest candidates, followed each saddle downhill to both its ends by relaxations in short steps, and gave the vibrations, by differences of its forces. Its basis is def2-SVP on H to F, and def2-TZVP on heavier atoms without the main groups' f functions, with diffuse functions on N, chalcogens and halogens. Every structure, vibration and energy here is from DFT or beyond. ", "energies": "Final energies are single points by PySCF, in the def2-TZVPD basis with density fitting, in SMD's continuum of water at 25 °C, with SMD18's radii for Br and I and at least 2 Å for each metal. Elements past Kr have def2's scalar-relativistic core potentials, and there is no other relativity, no spin–orbit coupling and no counterpoise correction. The second continuum is C-PCM, with 1.2 times the van der Waals radii (1.32 Å for H, and at least 2.4 Å for metals) and no surface tensions. The values in a vacuum are on the same structures. There most ions with two or more negative charges don't bind their last electrons, which only the basis holds in. CCSD(T) is a composite estimate of its basis limit in a vacuum, with ωB97M-V's solvation energy added: Hartree–Fock in quadruple zeta, MP2's correlation extrapolated from triple and quadruple zeta (both by PySCF), and Psi4's DLPNO-CCSD(T) less its local MP2 in triple zeta, with its normal cut-offs, but for a tight one on pairs and looser ones on triples. The bases are jun-cc-pV(n+d)Z for H, B to F and Al to Cl, cc-pwCVnZ for the d block, and aug-cc-pwCVnZ less its highest diffuse shell for the heavier p block, with core potentials from Cu on. The d block's outer cores and the heavier p block's d shells are correlated, and other cores are frozen. On 14 small reactions of ours, the local approximation was 0.014 eV (0.6% of their mean size) from canonical CCSD(T) on average, and at most 0.04 eV (3%), and bound every complex a little too weakly.", "charges_and_bond_orders": "Charges, Wiberg's bond orders (both in intrinsic atomic orbitals) and frontier levels are ωB97M-V's in SMD. Atoms are numbered by their lines in that point's own structure, and angles are in degrees.", "free_energies": "A free energy adds to each method's energy the zero-point and thermal terms of a rigid rotor and harmonic oscillator, with Grimme's free-rotor entropy for soft modes, at 1 mol/L. Each state is the lowest arrangement that was found for it, with no symmetry number or entropy of conformers, so values are for one bond. Changes of conformer and of hydrogen bonds, the moves of protons away from an intermediate's centre or within the reactants' and products' complexes, and a metal's uptake of water are all taken to be fast.", "barriers_and_rates": "The barrier is the largest rise in free energy along the path, from the separate reactants, their complex, or any intermediate that is reached before that rise's top. B3LYP-D4, with estimated thermal terms, judges which minima off the path are so reached. But where such a minimum seemed deep enough to raise the barrier, and its way in lay within about 30 kJ/mol of that top, ωB97M-V at 25 °C settles it for all methods. Every method's barrier is along the path that is lowest by ωB97M-V, which needn't be its own lowest. Rates are Eyring's, with no tunnelling or recrossing. The continuum is that of pure water at 25 °C at every temperature, which is a rough stand-in for a hot or concentrated bath, and its own entropy is counted in the energy. Bringing molecules together costs a gas's entropy here, so a barrier from the separate reactants probably grows too fast with temperature, by roughly 15 kJ/mol in 100 K, and these rates give no reliable activation energy."}, "known_errors": "These calculations missed their check against measurements, in every method. On 31 measured rates of molecules in water, ωB97M-V's barriers are 13 kJ/mol (17%) off on average, which is over a hundredfold in rate. It orders 49 of 53 clearly different pairs of molecules' rates rightly, but its differences are about as far off as the measured ones are large. Against 19 etch rates of Si, Ge and their compounds, each taken as one site's barrier, it's 27 kJ/mol (30%) off, and orders only 16 of 21 clear pairs rightly, so it doesn't predict selectivities. Its 22 activation energies are 30 kJ/mol (51%) too low on average. No molecule tested an oxidation, fluoride's attack on Si, or any bond of Si or Ge but Si–O, and nothing tested HfO₂, ZrO₂, a low-k film or any III–V compound but AlN. For metals, ωB97M-V's barriers are 15 kJ/mol (29%) too low on average for eight exchanges on dissolved Al and Ga. Against nine etch rates of metals' oxides they are 44 (54%) too low, and order only 8 of 14 clear pairs rightly. In our own tests, three new searches in place of the one, with an earlier and less thorough way of following them up, moved 102 barriers by 4 kJ/mol (6%) on average, 13 of them by over 10, and by at most 26. Converging and vibrating the structures again in a triple-zeta basis on every atom moved 21 smaller cases' barriers by 1.2 kJ/mol (1.4%) on average, and by at most 4. The forces leave out the grid's response. Adding it, on a finer grid, moved 34 structures' free energies by 0.3 kJ/mol on average (0.4% of a typical barrier), and by at most 3.", "separate_reactants": {"about": "The zero of every level is the cluster alone at 1 mol/L, and the etchant together with its waters at 1 mol/L, each in the continuum. The cluster's form has OH(Y) and OH(Y)(Y) in place of the named form's O(Y)(Y) and OH₂(Y), since none was found that is clearly lower by ωB97M-V. Its metal has taken up no more water there, so the other levels include any that it then binds.", "cluster": {"centre": "Y6", "centre's_charge": 1.39, "centre's_neighbours": [{"atoms": "Y6–O5", "group": "OH(Y), which leaves", "length_ang": 2.193, "bond_order": 0.54, "charge": -0.82, "hydrogen_bonds_accepted": 0}, {"atoms": "Y6–O7", "group": "OH", "length_ang": 2.129, "bond_order": 0.68, "charge": -0.86, "hydrogen_bonds_accepted": 1, "angle_from_the_leaving_atom": 101}, {"atoms": "Y6–Cl8", "group": "Cl", "length_ang": 2.582, "bond_order": 0.76, "charge": -0.55, "hydrogen_bonds_accepted": 0, "angle_from_the_leaving_atom": 110}, {"atoms": "Y6–Cl9", "group": "Cl", "length_ang": 2.589, "bond_order": 0.76, "charge": -0.55, "hydrogen_bonds_accepted": 0, "angle_from_the_leaving_atom": 115}], "highest_filled_eV": -10.327, "lowest_empty_eV": 0.377}, "etchant_with_its_waters": {"molecules": "F⁻ + 3 H₂O", "highest_filled_eV": -11.043, "imaginary_modes_counted_as_real_per_cm": ["44i"]}}, "mechanism": "binding first: the metal takes a new group, beside its waters or in place of one, and the bond breaks afterwards", "lowest_path_found": [{"point": "the reactants' complex", "molecules": "Y₂H₁₂O₈Cl₂ + F⁻", "free_energy_at_25_C_kJ_per_mol": {"ωB97M-V": -89.6, "PBE0-D3(BJ)": -72.2, "r²SCAN-D4": -90.8, "LC-ωPBE-D3(BJ)": -78.5, "ωB97M-V in C-PCM": -159.0}, "energy_without_thermal_terms_by_ωB97M-V_kJ_per_mol": -178.8, "centre": "Y6", "centre's_charge": 1.19, "centre's_neighbours": [{"atoms": "Y6–O5", "group": "OH(Y), which leaves", "length_ang": 2.269, "bond_order": 0.44, "charge": -0.84, "hydrogen_bonds_accepted": 0}, {"atoms": "Y6–O7", "group": "OH", "length_ang": 2.191, "bond_order": 0.6, "charge": -0.87, "hydrogen_bonds_accepted": 1, "angle_from_the_leaving_atom": 88}, {"atoms": "Y6–Cl8", "group": "Cl", "length_ang": 2.661, "bond_order": 0.66, "charge": -0.6, "hydrogen_bonds_accepted": 0, "angle_from_the_leaving_atom": 91}, {"atoms": "Y6–Cl9", "group": "Cl", "length_ang": 2.681, "bond_order": 0.64, "charge": -0.61, "hydrogen_bonds_accepted": 0, "angle_from_the_leaving_atom": 172}, {"atoms": "Y6–O12", "group": "OH₂", "length_ang": 2.387, "bond_order": 0.31, "charge": -0.76, "hydrogen_bonds_accepted": 0, "angle_from_the_leaving_atom": 86}, {"atoms": "Y6–O13", "group": "OH₂", "length_ang": 2.418, "bond_order": 0.3, "charge": -0.74, "hydrogen_bonds_accepted": 0, "angle_from_the_leaving_atom": 82}], "imaginary_modes_counted_as_real_per_cm": ["16i"]}, {"point": "saddle 1", "what": "Between the two ends of its descents, Y6–F10 forms.", "unstable_mode_per_cm": "106i", "that_mode_mostly_changes": ["Y6–F10"], "free_energy_at_25_C_kJ_per_mol": {"ωB97M-V": -61.8, "PBE0-D3(BJ)": -38.9, "r²SCAN-D4": -62.4, "LC-ωPBE-D3(BJ)": -47.3, "ωB97M-V in C-PCM": -132.9}, "energy_without_thermal_terms_by_ωB97M-V_kJ_per_mol": -158.7, "centre": "Y6", "centre's_charge": 1.19, "centre's_neighbours": [{"atoms": "Y6–O5", "group": "OH(Y), which leaves", "length_ang": 2.258, "bond_order": 0.45, "charge": -0.84, "hydrogen_bonds_accepted": 0}, {"atoms": "Y6–O7", "group": "OH", "length_ang": 2.216, "bond_order": 0.57, "charge": -0.89, "hydrogen_bonds_accepted": 1, "angle_from_the_leaving_atom": 90}, {"atoms": "Y6–Cl8", "group": "Cl", "length_ang": 2.683, "bond_order": 0.64, "charge": -0.61, "hydrogen_bonds_accepted": 0, "angle_from_the_leaving_atom": 94}, {"atoms": "Y6–Cl9", "group": "Cl", "length_ang": 2.681, "bond_order": 0.63, "charge": -0.61, "hydrogen_bonds_accepted": 0, "angle_from_the_leaving_atom": 164}, {"atoms": "Y6–F10", "group": "F", "length_ang": 2.857, "bond_order": 0.13, "charge": -0.68, "hydrogen_bonds_accepted": 3, "angle_from_the_leaving_atom": 76}, {"atoms": "Y6–O12", "group": "OH₂", "length_ang": 2.412, "bond_order": 0.29, "charge": -0.76, "hydrogen_bonds_accepted": 0, "angle_from_the_leaving_atom": 93}, {"atoms": "Y6–O13", "group": "OH₂", "length_ang": 2.47, "bond_order": 0.26, "charge": -0.74, "hydrogen_bonds_accepted": 0, "angle_from_the_leaving_atom": 80}]}, {"point": "intermediate 1", "what": "an intermediate with the bond whole, and a new group other than water on the metal", "molecules": "Y₂H₁₂O₈Cl₂F⁻", "free_energy_at_25_C_kJ_per_mol": {"ωB97M-V": -119.8, "PBE0-D3(BJ)": -92.2, "r²SCAN-D4": -114.5, "LC-ωPBE-D3(BJ)": -106.0, "ωB97M-V in C-PCM": -213.1}, "energy_without_thermal_terms_by_ωB97M-V_kJ_per_mol": -187.6, "centre": "Y6", "centre's_charge": 1.21, "centre's_neighbours": [{"atoms": "Y6–O5", "group": "OH(Y), which leaves", "length_ang": 2.247, "bond_order": 0.47, "charge": -0.84, "hydrogen_bonds_accepted": 0}, {"atoms": "Y6–O7", "group": "OH₂", "length_ang": 2.396, "bond_order": 0.31, "charge": -0.76, "hydrogen_bonds_accepted": 0, "angle_from_the_leaving_atom": 86}, {"atoms": "Y6–Cl8", "group": "Cl", "length_ang": 2.669, "bond_order": 0.64, "charge": -0.61, "hydrogen_bonds_accepted": 0, "angle_from_the_leaving_atom": 94}, {"atoms": "Y6–Cl9", "group": "Cl", "length_ang": 2.698, "bond_order": 0.61, "charge": -0.63, "hydrogen_bonds_accepted": 0, "angle_from_the_leaving_atom": 167}, {"atoms": "Y6–F10", "group": "F", "length_ang": 2.117, "bond_order": 0.6, "charge": -0.65, "hydrogen_bonds_accepted": 0, "angle_from_the_leaving_atom": 92}, {"atoms": "Y6–O12", "group": "OH₂", "length_ang": 2.352, "bond_order": 0.34, "charge": -0.75, "hydrogen_bonds_accepted": 0, "angle_from_the_leaving_atom": 84}]}, {"point": "saddle 2", "what": "Between the two ends of its descents, Y6–O5 breaks and H25 moves from O13 to O5.", "unstable_mode_per_cm": "664i", "that_mode_mostly_changes": ["O13–H25", "O5–H25"], "free_energy_at_25_C_kJ_per_mol": {"ωB97M-V": -65.8, "PBE0-D3(BJ)": -44.5, "r²SCAN-D4": -68.2, "LC-ωPBE-D3(BJ)": -55.0, "ωB97M-V in C-PCM": -144.0}, "energy_without_thermal_terms_by_ωB97M-V_kJ_per_mol": -136.2, "centre": "Y6", "centre's_charge": 1.25, "centre's_neighbours": [{"atoms": "Y6–O5", "group": "OH₂(Y), which leaves", "length_ang": 2.697, "bond_order": 0.15, "charge": -0.74, "hydrogen_bonds_accepted": 0}, {"atoms": "Y6–Cl8", "group": "Cl", "length_ang": 2.702, "bond_order": 0.6, "charge": -0.63, "hydrogen_bonds_accepted": 0, "angle_from_the_leaving_atom": 89}, {"atoms": "Y6–Cl9", "group": "Cl", "length_ang": 2.683, "bond_order": 0.6, "charge": -0.6, "hydrogen_bonds_accepted": 1, "angle_from_the_leaving_atom": 88}, {"atoms": "Y6–F10", "group": "F", "length_ang": 2.09, "bond_order": 0.65, "charge": -0.62, "hydrogen_bonds_accepted": 0, "angle_from_the_leaving_atom": 167}, {"atoms": "Y6–O12", "group": "OH", "length_ang": 2.243, "bond_order": 0.48, "charge": -0.86, "hydrogen_bonds_accepted": 2, "angle_from_the_leaving_atom": 83}, {"atoms": "Y6–O13", "group": "OH", "length_ang": 2.307, "bond_order": 0.39, "charge": -0.88, "hydrogen_bonds_accepted": 1, "angle_from_the_leaving_atom": 56}], "other_changing_bonds": [{"atoms": "O5–H25", "length_ang": 1.146, "bond_order": 0.47}, {"atoms": "O13–H25", "length_ang": 1.291, "bond_order": 0.34}], "other_imaginary_modes_counted_as_real_per_cm": ["9i"]}, {"point": "the products' complex", "molecules": "YH₅O₃Cl₂F⁻ + YH₇O₅", "free_energy_at_25_C_kJ_per_mol": {"ωB97M-V": -77.3, "PBE0-D3(BJ)": -62.6, "r²SCAN-D4": -81.3, "LC-ωPBE-D3(BJ)": -69.2, "ωB97M-V in C-PCM": -149.0}, "energy_without_thermal_terms_by_ωB97M-V_kJ_per_mol": -161.0, "centre": "Y6", "centre's_charge": 1.21, "centre's_neighbours": [{"atoms": "Y6–O5", "group": "OH₂(Y), which leaves", "length_ang": 4.083, "bond_order": 0, "charge": -0.75, "hydrogen_bonds_accepted": 0}, {"atoms": "Y6–O7", "group": "OH", "length_ang": 2.277, "bond_order": 0.44, "charge": -0.87, "hydrogen_bonds_accepted": 2}, {"atoms": "Y6–Cl8", "group": "Cl", "length_ang": 2.675, "bond_order": 0.64, "charge": -0.61, "hydrogen_bonds_accepted": 0}, {"atoms": "Y6–Cl9", "group": "Cl", "length_ang": 2.671, "bond_order": 0.64, "charge": -0.61, "hydrogen_bonds_accepted": 0}, {"atoms": "Y6–F10", "group": "F", "length_ang": 2.136, "bond_order": 0.57, "charge": -0.66, "hydrogen_bonds_accepted": 0}, {"atoms": "Y6–O12", "group": "OH₂", "length_ang": 2.352, "bond_order": 0.35, "charge": -0.74, "hydrogen_bonds_accepted": 0}, {"atoms": "Y6–O13", "group": "OH₂", "length_ang": 2.365, "bond_order": 0.33, "charge": -0.74, "hydrogen_bonds_accepted": 0}]}], "barrier": {"at_25_C_kJ_per_mol": {"ωB97M-V": 54.0, "PBE0-D3(BJ)": 47.7, "r²SCAN-D4": 46.3, "LC-ωPBE-D3(BJ)": 51.0, "ωB97M-V in C-PCM": 69.1}, "range_over_the_methods_kJ_per_mol": 22.8, "that_range_as_percent_of_ωB97M-V's_barrier": 42, "by_ωB97M-V_it_runs": "from intermediate 1 to saddle 2", "its_parts_by_ωB97M-V_kJ_per_mol": {"energy_in_a_vacuum": 8.5, "the_continuum": 42.9, "zero_point_energy": -0.8, "thermal_enthalpy": -4.7, "minus_T_times_entropy": 8.1}, "the_same_rise_by_the_structures'_B3LYP-D4_kJ_per_mol": 53.1}, "rates": [{"celsius": 25, "barrier_by_ωB97M-V_kJ_per_mol": 54.0, "log10_of_the_rate_per_second_with_1_mol_per_L_of_etchant": {"ωB97M-V": 3.3, "PBE0-D3(BJ)": 4.4, "r²SCAN-D4": 4.7, "LC-ωPBE-D3(BJ)": 3.9, "ωB97M-V in C-PCM": 0.7}}, {"celsius": 80, "barrier_by_ωB97M-V_kJ_per_mol": 55.4, "log10_of_the_rate_per_second_with_1_mol_per_L_of_etchant": {"ωB97M-V": 4.7, "PBE0-D3(BJ)": 5.6, "r²SCAN-D4": 5.8, "LC-ωPBE-D3(BJ)": 5.1, "ωB97M-V in C-PCM": 2.4}}], "another_path": {"mechanism": "binding first: the metal takes a new group, beside its waters or in place of one, and the bond breaks afterwards", "points": ["the reactants' complex", "saddle 1", "intermediate 1", {"point": "saddle 3", "what": "Between the two ends of its descents, H16 moves from O13 to O5 and H25 moves from O4 to O13.", "unstable_mode_per_cm": "1050i", "that_mode_mostly_changes": ["O5–H16", "O13–H16", "O4–H25", "O13–H25"], "free_energy_at_25_C_kJ_per_mol": {"ωB97M-V": -63.5, "PBE0-D3(BJ)": -57.2, "r²SCAN-D4": -78.1, "LC-ωPBE-D3(BJ)": -59.3, "ωB97M-V in C-PCM": -130.5}, "energy_without_thermal_terms_by_ωB97M-V_kJ_per_mol": -132.3, "centre": "Y6", "centre's_charge": 1.22, "centre's_neighbours": [{"atoms": "Y6–O5", "group": "OH(Y), which leaves", "length_ang": 2.437, "bond_order": 0.27, "charge": -0.76, "hydrogen_bonds_accepted": 1}, {"atoms": "Y6–O7", "group": "OH", "length_ang": 2.201, "bond_order": 0.56, "charge": -0.88, "hydrogen_bonds_accepted": 1, "angle_from_the_leaving_atom": 84}, {"atoms": "Y6–Cl8", "group": "Cl", "length_ang": 2.76, "bond_order": 0.52, "charge": -0.63, "hydrogen_bonds_accepted": 1, "angle_from_the_leaving_atom": 86}, {"atoms": "Y6–Cl9", "group": "Cl", "length_ang": 2.67, "bond_order": 0.64, "charge": -0.61, "hydrogen_bonds_accepted": 0, "angle_from_the_leaving_atom": 84}, {"atoms": "Y6–F10", "group": "F", "length_ang": 2.11, "bond_order": 0.62, "charge": -0.64, "hydrogen_bonds_accepted": 0, "angle_from_the_leaving_atom": 178}, {"atoms": "Y6–O12", "group": "OH₂", "length_ang": 2.378, "bond_order": 0.32, "charge": -0.74, "hydrogen_bonds_accepted": 0, "angle_from_the_leaving_atom": 91}], "other_changing_bonds": [{"atoms": "O4–H25", "length_ang": 1.323, "bond_order": 0.33}, {"atoms": "O5–H16", "length_ang": 1.215, "bond_order": 0.41}, {"atoms": "O13–H16", "length_ang": 1.211, "bond_order": 0.42}, {"atoms": "O13–H25", "length_ang": 1.125, "bond_order": 0.51}]}, {"point": "intermediate 2", "what": "an intermediate with the bond whole, and a new group other than water on the metal", "molecules": "Y₂H₁₀O₇Cl₂F⁻ + H₂O", "free_energy_at_25_C_kJ_per_mol": {"ωB97M-V": -63.7, "PBE0-D3(BJ)": -50.1, "r²SCAN-D4": -68.0, "LC-ωPBE-D3(BJ)": -54.3, "ωB97M-V in C-PCM": -127.8}, "energy_without_thermal_terms_by_ωB97M-V_kJ_per_mol": -147.5, "centre": "Y6", "centre's_charge": 1.23, "centre's_neighbours": [{"atoms": "Y6–O5", "group": "OH₂(Y), which leaves", "length_ang": 2.52, "bond_order": 0.22, "charge": -0.68, "hydrogen_bonds_accepted": 0}, {"atoms": "Y6–O7", "group": "OH", "length_ang": 2.197, "bond_order": 0.57, "charge": -0.88, "hydrogen_bonds_accepted": 1, "angle_from_the_leaving_atom": 81}, {"atoms": "Y6–Cl8", "group": "Cl", "length_ang": 2.663, "bond_order": 0.65, "charge": -0.61, "hydrogen_bonds_accepted": 0, "angle_from_the_leaving_atom": 83}, {"atoms": "Y6–Cl9", "group": "Cl", "length_ang": 2.737, "bond_order": 0.54, "charge": -0.62, "hydrogen_bonds_accepted": 1, "angle_from_the_leaving_atom": 86}, {"atoms": "Y6–F10", "group": "F", "length_ang": 2.098, "bond_order": 0.64, "charge": -0.63, "hydrogen_bonds_accepted": 0, "angle_from_the_leaving_atom": 178}, {"atoms": "Y6–O12", "group": "OH₂", "length_ang": 2.364, "bond_order": 0.33, "charge": -0.74, "hydrogen_bonds_accepted": 0, "angle_from_the_leaving_atom": 88}]}, {"point": "saddle 4", "what": "Between the two ends of its descents, Y6–O5 breaks.", "unstable_mode_per_cm": "40i", "that_mode_mostly_changes": ["O5–Y6"], "free_energy_at_25_C_kJ_per_mol": {"ωB97M-V": -64.8, "PBE0-D3(BJ)": -43.0, "r²SCAN-D4": -64.5, "LC-ωPBE-D3(BJ)": -52.0, "ωB97M-V in C-PCM": -145.0}, "energy_without_thermal_terms_by_ωB97M-V_kJ_per_mol": -133.7, "note": "By ωB97M-V, with the thermal terms, it lies under a neighbouring minimum, and so is no barrier from that side.", "centre": "Y6", "centre's_charge": 1.25, "centre's_neighbours": [{"atoms": "Y6–O5", "group": "OH₂(Y), which leaves", "length_ang": 2.968, "bond_order": 0.09, "charge": -0.69, "hydrogen_bonds_accepted": 0}, {"atoms": "Y6–O7", "group": "OH₂", "length_ang": 2.337, "bond_order": 0.35, "charge": -0.76, "hydrogen_bonds_accepted": 0, "angle_from_the_leaving_atom": 84}, {"atoms": "Y6–Cl8", "group": "Cl", "length_ang": 2.654, "bond_order": 0.66, "charge": -0.6, "hydrogen_bonds_accepted": 0, "angle_from_the_leaving_atom": 86}, {"atoms": "Y6–Cl9", "group": "Cl", "length_ang": 2.606, "bond_order": 0.74, "charge": -0.56, "hydrogen_bonds_accepted": 0, "angle_from_the_leaving_atom": 169}, {"atoms": "Y6–F10", "group": "F", "length_ang": 2.155, "bond_order": 0.5, "charge": -0.64, "hydrogen_bonds_accepted": 1, "angle_from_the_leaving_atom": 58}, {"atoms": "Y6–O12", "group": "OH", "length_ang": 2.188, "bond_order": 0.57, "charge": -0.9, "hydrogen_bonds_accepted": 1, "angle_from_the_leaving_atom": 80}]}, "the products' complex"], "barrier_at_25_C_kJ_per_mol": {"ωB97M-V": 56.3, "PBE0-D3(BJ)": 49.2, "r²SCAN-D4": 50.0, "LC-ωPBE-D3(BJ)": 54.0, "ωB97M-V in C-PCM": 85.3}}, "net_reaction": {"about": "That bond's reaction with the neutral reagent, between separate molecules in the continuum with no explicit water, each at 1 mol/L but for water, which is pure. The form of [OH][Y]([OH])(<-[OH2])[O][Y](<-[OH2])([Cl])[Cl] that is used has OH(Y) and OH(Y)(Y) in place of the named form's O(Y)(Y) and OH₂(Y), since none was found that is clearly lower by ωB97M-V. Against eight measured equilibria, ωB97M-V's net reactions are 28 kJ/mol (109%) too favourable for the four in which HF replaces a borate's OH, and 6 (47%) off on average for the rest. Against the NBS tables (Wagman et al., J. Phys. Chem. Ref. Data 11, Suppl. 2, 1982), ωB97M-V in SMD hydrates a lone HF 14 kJ/mol (43%) too weakly, and a water 4 kJ/mol (16%) too strongly, which by itself makes the side with HF too high.", "smiles": "F + [OH][Y]([OH])(<-[OH2])[O][Y](<-[OH2])([Cl])[Cl] >> [OH2]->[Y]([F])([Cl])[Cl] + [OH][Y]([OH])([OH])<-[OH2]", "free_energy_at_25_C_kJ_per_mol": {"ωB97M-V": -24.8, "PBE0-D3(BJ)": -18.1, "r²SCAN-D4": -23.4, "LC-ωPBE-D3(BJ)": -24.2, "CCSD(T)": -22.3, "ωB97M-V in C-PCM": -10.0}, "energy_without_thermal_terms_by_ωB97M-V_kJ_per_mol": -4.2}, "starts_in_the_search": 10412, "series": ["MCl₂(H₂O)–OM(OH)₂(H₂O), in which what changes is the element M", "YCl₂(H₂O)–OY(OH)₂(H₂O) with each etchant"], "structures_ang": {"the separate cluster": ["O -1.137 -1.425 -0.744", "Y -0.395 0.688 -1.357", "O -1.935 2.121 -1.059", "O 0.537 0.737 -3.258", "O 1.119 0.921 0.282", "Y 1.143 -0.282 2.115", "O -0.315 -1.766 1.666", "Cl 0.419 1.149 4.139", "Cl 3.425 -1.382 2.652", "H -0.900 -2.186 -1.298", "H -2.452 2.626 -1.700", "H 1.802 1.600 0.169", "H 0.339 1.222 -4.070", "H -0.853 -1.652 0.215", "H -0.796 -2.371 2.247"], "the reactants' complex": ["O 3.808 1.297 0.626", "Y 1.779 0.639 0.446", "O 0.916 -0.302 2.228", "O 0.659 2.628 1.069", "O 0.282 0.741 -1.221", "Y -1.909 0.365 -0.769", "O -1.791 1.984 0.703", "Cl -2.662 1.775 -2.897", "Cl -4.403 -0.452 -0.222", "F 0.094 -2.906 -0.739", "O 2.194 -1.532 -0.406", "O -1.152 -1.211 0.856", "O -1.538 -1.571 -2.169", "H 4.457 1.632 -0.006", "H 0.697 0.230 3.005", "H -0.351 2.437 0.986", "H 0.805 2.972 1.963", "H -2.371 2.103 1.466", "H 0.580 0.487 -2.106", "H 1.379 -2.119 -0.552", "H 2.853 -2.082 0.044", "H -0.706 -1.949 0.364", "H -0.439 -0.865 1.480", "H -0.894 -2.186 -1.698", "H -2.287 -2.116 -2.453"], "saddle 1": ["O 3.745 1.576 0.435", "Y 1.828 0.711 0.502", "O 1.194 -0.227 2.386", "O 0.414 2.502 1.095", "O 0.325 0.662 -1.179", "Y -1.767 -0.032 -0.689", "O -1.969 1.643 0.747", "Cl -2.943 1.639 -2.428", "Cl -3.982 -1.513 -0.387", "F -0.236 -2.443 -0.749", "O 2.100 -1.505 -0.314", "O -1.047 -1.121 1.338", "O -1.348 -1.351 -2.736", "H 4.607 1.985 0.315", "H -0.245 -0.751 1.833", "H -0.573 2.204 0.991", "H 0.505 2.845 1.997", "H -2.517 2.382 0.449", "H 0.666 0.308 -2.013", "H 1.203 -1.931 -0.505", "H 2.600 -2.140 0.219", "H -0.692 -1.904 0.861", "H 1.097 0.301 3.191", "H -0.866 -2.037 -2.201", "H -2.097 -1.799 -3.157"], "intermediate 1": ["O 3.304 0.049 1.420", "Y 1.342 0.045 0.495", "O 0.414 -1.755 1.431", "O 0.175 1.467 1.742", "O -0.216 0.136 -1.181", "Y -2.446 -0.076 -1.007", "O -2.236 1.269 0.964", "Cl -2.971 2.202 -2.294", "Cl -4.989 -0.585 -0.266", "F -2.555 -1.300 -2.731", "O 2.407 -1.403 -1.204", "O -1.922 -1.835 0.464", "O 2.247 1.884 -0.882", "H 4.223 0.159 1.148", "H 0.843 -2.620 1.396", "H 0.260 1.519 2.703", "H -2.638 2.150 0.958", "H -1.270 1.386 1.322", "H 0.115 0.218 -2.087", "H 1.812 -1.951 -1.739", "H 3.117 -1.998 -0.915", "H -0.968 -1.847 0.889", "H -2.550 -2.059 1.166", "H 1.607 2.466 -1.321", "H 2.896 2.477 -0.471"], "saddle 2": ["O -0.249 0.871 1.801", "Y 1.545 0.645 0.161", "O 3.302 0.145 -0.908", "O 0.931 -1.666 0.611", "O -0.101 0.301 -1.455", "Y -2.601 -0.474 -0.802", "O 2.765 0.509 2.240", "Cl -3.468 0.393 -3.209", "Cl -2.946 1.946 0.302", "F -4.385 -1.495 -0.424", "O 1.508 2.793 -0.079", "O -1.598 -1.246 1.050", "O -1.129 -1.791 -1.994", "H -0.857 1.586 1.539", "H 4.128 -0.192 -1.267", "H -1.330 -1.924 -2.931", "H 1.073 -2.265 -0.137", "H 2.406 0.968 3.016", "H -0.126 0.934 -2.188", "H 0.784 3.392 0.145", "H 3.716 0.702 2.236", "H -0.815 0.045 1.671", "H -2.077 -1.781 1.698", "H -0.068 -1.665 0.781", "H -0.406 -0.730 -1.852"], "the products' complex": ["O 1.406 -0.554 2.039", "Y 2.125 0.035 0.037", "O 4.261 0.155 0.010", "O 1.455 -1.880 -0.843", "O 1.068 0.877 -1.948", "Y -2.457 0.022 -0.074", "O -1.065 1.695 -0.744", "Cl -4.005 1.867 1.091", "Cl -3.708 0.013 -2.433", "F -3.681 -1.550 0.695", "O 1.038 2.068 0.714", "O -1.132 -0.287 1.845", "O -1.071 -1.594 -1.104", "H 1.602 -1.452 2.342", "H 4.890 -0.060 0.711", "H 0.901 0.203 -2.624", "H 1.666 -2.708 -0.389", "H 0.133 2.044 0.247", "H 0.155 1.207 -1.635", "H 0.857 2.127 1.664", "H -1.464 2.507 -1.085", "H -1.537 -0.790 2.566", "H -0.110 -0.412 1.939", "H -0.054 -1.736 -0.991", "H -1.272 -1.796 -2.030"], "saddle 3": ["O 1.490 -0.400 1.947", "Y 0.138 1.171 1.277", "O -0.153 2.647 2.793", "O 1.512 2.355 -0.089", "O -0.830 0.500 -0.805", "Y -0.579 -1.860 -1.363", "O -1.693 -2.169 0.510", "Cl 1.292 -1.046 -3.223", "Cl -2.695 -1.426 -2.931", "F -0.399 -3.885 -1.926", "O -1.780 -0.061 1.929", "O 1.412 -1.998 -0.070", "O 0.507 1.894 -2.250", "H 2.378 -0.242 2.296", "H -0.769 3.385 2.884", "H -0.254 1.200 -1.614", "H 1.737 3.278 0.091", "H -1.685 -3.004 0.997", "H -1.774 0.723 -0.850", "H -1.793 -0.961 1.419", "H -1.890 -0.263 2.870", "H 2.218 -1.855 -0.590", "H 1.498 -1.393 0.754", "H 1.034 1.220 -2.726", "H 1.079 2.192 -1.329"], "intermediate 2": ["O 1.855 -0.253 1.596", "Y 0.270 1.219 1.294", "O 0.256 2.506 2.955", "O 1.130 2.499 -0.286", "O -1.105 0.391 -0.605", "Y -0.624 -1.979 -1.313", "O -1.201 -2.350 0.774", "Cl -3.106 -1.864 -2.271", "Cl 0.507 -0.877 -3.548", "F -0.274 -3.954 -1.926", "O -1.386 -0.242 2.188", "O 1.583 -1.661 -0.528", "O -0.274 2.047 -2.424", "H 2.774 -0.006 1.766", "H 0.114 3.167 3.639", "H -0.932 1.044 -1.365", "H 1.557 3.352 -0.133", "H -0.941 -3.146 1.257", "H -2.051 0.468 -0.393", "H -1.340 -1.144 1.683", "H -1.321 -0.445 3.133", "H 2.210 -1.323 -1.186", "H 1.750 -1.120 0.331", "H 0.175 1.353 -2.944", "H 0.376 2.316 -1.694"], "saddle 4": ["O 0.508 -0.350 1.728", "Y 1.741 0.192 -0.265", "O 3.445 0.701 0.973", "O 2.080 -2.240 -0.106", "O -0.283 -0.757 -1.267", "Y -2.921 0.114 -0.223", "O -1.775 2.065 0.360", "Cl -3.818 -2.270 -0.968", "Cl -5.215 1.219 0.334", "F -2.258 0.608 -2.213", "O 0.625 2.119 -0.359", "O -2.032 -0.714 1.596", "O 2.728 0.169 -2.199", "H 0.697 0.145 2.538", "H 3.537 0.828 1.925", "H -0.290 -1.683 -1.553", "H 2.841 -2.612 -0.580", "H -1.798 2.329 1.292", "H -0.824 -0.254 -1.922", "H -0.765 2.118 0.058", "H 0.762 2.749 -1.079", "H -2.251 -1.613 1.880", "H -0.506 -0.500 1.704", "H 3.658 0.265 -2.439", "H 2.113 -2.628 0.783"]}, "run_times": ["search by a learned potential (OrbMol-v2) plus a model of solvation (25 atoms): 625 s on 32 vCPUs (AMD EPYC).", "convergence of saddles, with the descents to their ends, by B3LYP-D4 in C-PCM water, in PySCF, 9 runs (25 atoms): 560 to 1,554 s each on 16 vCPUs (AMD EPYC, Intel Xeon).", "relaxation of the lowest candidates by B3LYP-D4 in C-PCM water, in PySCF, 7 runs (25 atoms): 230 to 975 s each on 16 vCPUs (AMD EPYC).", "search by a learned potential (OrbMol-v2) plus a model of solvation, 7 runs (10 to 25 atoms): 72 to 2,008 s each on 16 vCPUs (AMD EPYC, Intel Xeon).", "vibrations by B3LYP-D4 in C-PCM water, in PySCF, 8 runs (25 atoms): 725 to 1,147 s each on 32 vCPUs (AMD EPYC, Intel Xeon).", "def2-TZVPD single points in PySCF, in four functionals in SMD water, and in ωB97M-V also in C-PCM and a vacuum, 14 runs (25 atoms): 647 to 1,049 s each on 8 vCPUs (AMD EPYC, Intel Xeon).", "relaxation of the lowest candidates by B3LYP-D4 in C-PCM water, in PySCF, 2 runs (15 atoms): 602 to 642 s each on 8 vCPUs (AMD EPYC).", "vibrations by B3LYP-D4 in C-PCM water, in PySCF, 2 runs (15 atoms): 355 to 391 s each on 16 vCPUs (AMD EPYC, Intel Xeon).", "def2-TZVPD single points in PySCF, in four functionals in SMD water, and in ωB97M-V also in C-PCM and a vacuum, 6 runs (2 to 15 atoms): 11 to 503 s each on 4 vCPUs (AMD EPYC, Intel Xeon).", "relaxation of the lowest candidates by B3LYP-D4 in C-PCM water, in PySCF, 4 runs (2 to 10 atoms): 12 to 149 s each on 4 vCPUs (AMD EPYC, Intel Xeon).", "vibrations by B3LYP-D4 in C-PCM water, in PySCF, 4 runs (2 to 10 atoms): 7 to 194 s each on 4 vCPUs (AMD EPYC, Intel Xeon).", "search by a learned potential (OrbMol-v2) plus a model of solvation, 3 runs (2 to 10 atoms): 11 to 288 s each on 4 vCPUs (AMD EPYC, Intel Xeon)."]}